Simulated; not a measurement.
{"material": "amorphous SiO₂/largely crystalline HfO₂ with an oxide layer of 75% Ta and 25% Ga", "family": "dipole layers between amorphous silica and largely crystalline hafnia", "design": {"dopant": "Ga", "codopant": "Ta", "share": 75}, "added_cations_1e14_per_cm2": {"Ga": 1.81, "Ta": 5.44}, "method": "Learned potentials made this structure. NEP89 quenched the two films, and PET-MAD relaxed them, and then, with every mass set to 25 u, melted the middle of the stack at 5000 K, held it at 3200 K for 4.5 ps, cooled it to 1400 K in 9 ps and then to 100 K, and relaxed it. r²SCAN at 500 eV (PAW, Γ point, dipole correction) then relaxed it for up to 12 steps, towards 0.12 eV/Å. Atoms tagged 0 stayed where the potentials put them, and those tagged 2 moved as one body. The undoped stacks' and crystalline oxides' values were calculated beforehand in the DFT code, with the same PAW files. A threshold shift is the vacuum step of a blank, which is the same stack with a layer of HfO₂, less this stack's.", "check_against_measurements": "This method missed its check: for six elements, differences between mean shifts were 0.32 V off, where 0.25 was allowed and predicting no change gives 0.44. That supports a large change's direction, and not its size. The other quantities are unchecked. No measured shift was compared for Ga.", "limits": "There is no silicon channel, gate metal or fixed charge, and the layer was put at the interface by hand. The potentials have no explicit long-range electrostatics. PET-MAD's energies favour large dipoles more than r²SCAN's do, so it probably exaggerates differences between layers. The slab's free faces can set its gap. The melt's height is fixed by an assumed volume for each oxide, which the added thickness mostly repeats.", "note": "This is one small glass. Its step scatters from glass to glass by 0.6 to 1.2 V, depending on the layer, so only the mean of many is a prediction. A state's shares are as the DFT code divides it among the atoms, and another division would give other shares.", "zero_of_the_shifts": "The blank only adds HfO₂ to HfO₂, which should shift nothing, yet its vacuum step lies 0.26 ± 0.05 V from that of the stack with no layer, for an unknown cause. So the zero of these shifts is unsure by about that much, and those from the blank were mostly more negative than the measured ones. This layer's mean shift is negative from the blank and positive from the stack with no layer, so the calculation doesn't show which way it moves a threshold.", "threshold_shift_of_all_cells_V": {"mean": -0.124, "standard_error": 0.075, "cells": 127, "mean_from_the_stack_with_no_layer": 0.145}, "r2SCAN": {"vacuum_step_hafnia_less_silica_eV": -0.623, "slab_gap_eV": 2.878, "highest_filled_state_shares": {"Si": 0.0, "O": 0.94, "Hf": 0.01, "Ga": 0.04, "Ta": 0.02}, "lowest_empty_state_shares": {"Si": 0.47, "O": 0.53, "Hf": 0.0, "Ga": 0.0, "Ta": 0.0}, "threshold_shift_V": -0.993, "largest_force_left_eV_per_angstrom": 0.098, "dopants": {"Ga": {"effective_coordination_number": 3.77, "oxygen_bond_angstrom": 1.838, "share_of_its_oxygens_on_Si": 0.29, "share_of_its_oxygens_on_Hf": 0.43}, "Ta": {"effective_coordination_number": 5.19, "oxygen_bond_angstrom": 1.946, "share_of_its_oxygens_on_Si": 0.25, "share_of_its_oxygens_on_Hf": 0.57}}, "Si_O_Si_bridges": 42, "oxygens_on_one_Si": 11, "O_O_bonds": 0}, "structure_from_the_learned_potentials": {"cell_angstrom": [10.5, 10.5, 29.0], "elements": "Si O Si O O O O O O Si O O O O Si Si O Si O Si O O O O Si O Si Si O O Si O O Si Si Si O O O Si O Si O O O Si Si Si Si O O O O O O O O O O O Si Si O O Si O O Si O O O O Hf O O O O O O O O O O O Hf Hf Hf O Hf O O O O O Hf Hf O O Hf O Hf O O O Hf O O O O Hf Hf O O Hf O O O O Hf Hf O O Hf Hf O O Hf O O Hf O O O Hf Hf O O O Hf O Hf O Hf O O O O O O Ga O Ta O O O Ta O O Ga Ta O Ta O Ta O O O O O Ta", "tags": "11101010110010101110000110000110000010011010110111100110111000100001110011112122211211121222111221212222121122212221211121121112211112211221222211111111111111111111111111", "positions_angstrom": [[4.227, 9.763, 11.28], [0.35, 1.305, 10.45], [5.057, 4.558, 15.578], [9.895, 1.526, 5.945], [6.255, 2.613, 11.885], [2.95, 8.216, 5.222], [4.477, 6.1, 15.551], [3.954, 6.67, 8.647], [8.927, 2.519, 11.906], [10.304, 1.682, 12.111], [7.539, 0.433, 5.176], [5.524, 9.154, 5.147], [1.403, 7.232, 11.61], [8.316, 4.594, 7.588], [6.854, 8.748, 10.523], [4.426, 3.384, 8.47], [3.697, 2.874, 12.617], [7.232, 4.472, 8.753], [3.098, 9.325, 12.32], [0.412, 2.685, 6.488], [1.203, 8.597, 7.134], [1.874, 0.763, 8.112], [1.94, 2.366, 6.071], [7.334, 5.853, 9.55], [8.175, 6.118, 10.916], [10.326, 4.081, 5.923], [7.068, 9.426, 5.618], [8.041, 10.284, 8.217], [0.317, 2.795, 8.116], [6.019, 8.071, 9.314], [2.83, 9.532, 13.895], [9.375, 7.399, 7.168], [2.1, 6.208, 6.717], [9.219, 7.242, 5.55], [4.06, 9.236, 5.877], [2.875, 1.327, 6.922], [0.991, 2.574, 12.696], [3.12, 4.274, 8.142], [8.546, 5.795, 5.225], [7.625, 3.325, 11.408], [5.766, 9.289, 11.584], [1.636, 7.568, 5.944], [7.809, 7.668, 11.26], [5.764, 4.244, 8.117], [7.638, 3.281, 9.773], [4.691, 2.376, 11.482], [8.265, 1.59, 6.053], [4.496, 8.167, 8.835], [0.582, 6.822, 10.321], [4.436, 3.125, 10.05], [7.693, 9.974, 9.766], [0.289, 7.352, 5.018], [3.415, 0.221, 5.878], [9.759, 5.95, 10.672], [3.704, 9.074, 9.901], [9.588, 9.929, 7.882], [7.71, 4.891, 11.892], [4.327, 0.849, 11.108], [10.057, 6.656, 13.877], [7.849, 1.303, 7.632], [10.303, 8.498, 7.931], [2.657, 5.803, 8.191], [1.467, 5.944, 9.265], [7.112, 9.356, 7.25], [8.732, 4.411, 6.044], [4.313, 8.902, 7.428], [8.168, 8.371, 5.016], [0.78, 1.538, 8.986], [2.241, 8.758, 18.095], [0.054, 8.13, 9.468], [4.19, 2.051, 7.568], [7.878, 3.098, 5.552], [3.235, 7.39, 16.339], [7.566, 3.232, 19.634], [0.552, 10.288, 16.665], [8.274, 6.112, 16.52], [0.76, 4.325, 23.983], [9.663, 3.659, 18.074], [4.262, 4.326, 23.983], [0.761, 9.575, 23.983], [9.513, 1.916, 21.974], [0.751, 3.236, 20.118], [4.202, 10.141, 14.437], [7.762, 9.574, 23.983], [4.044, 10.13, 18.335], [4.284, 4.803, 18.735], [6.062, 7.506, 19.797], [4.263, 9.574, 23.983], [2.496, 7.412, 19.786], [6.012, 9.891, 22.163], [6.01, 1.918, 21.974], [9.513, 9.891, 22.163], [9.15, 3.978, 14.929], [4.323, 8.513, 19.701], [7.735, 4.656, 18.052], [2.511, 8.424, 23.554], [4.258, 7.134, 23.921], [1.302, 2.912, 15.476], [9.513, 3.174, 23.556], [2.591, 3.652, 18.255], [4.262, 5.759, 22.453], [7.764, 4.325, 23.984], [7.764, 7.132, 23.924], [4.263, 1.884, 23.93], [7.903, 9.929, 18.741], [2.512, 4.643, 22.165], [9.188, 1.385, 15.261], [2.062, 5.144, 13.612], [9.513, 4.638, 22.161], [6.012, 3.174, 23.557], [9.513, 8.423, 23.554], [7.857, 0.809, 20.393], [0.762, 7.132, 23.927], [4.263, 0.512, 22.458], [2.506, 7.17, 21.97], [4.067, 6.036, 20.378], [0.763, 1.884, 23.929], [9.328, 8.902, 15.136], [7.784, 8.14, 16.186], [2.45, 2.224, 19.877], [2.514, 1.922, 21.975], [6.873, 8.085, 18.076], [9.522, 2.326, 19.797], [2.512, 3.176, 23.558], [0.794, 0.744, 20.289], [6.583, 1.266, 14.611], [0.935, 3.895, 17.142], [6.013, 4.642, 22.165], [6.013, 7.167, 21.971], [6.018, 1.842, 19.944], [7.917, 8.412, 20.329], [0.774, 6.242, 20.274], [9.598, 8.614, 18.315], [7.763, 0.509, 22.456], [0.762, 5.761, 22.454], [0.77, 5.667, 16.402], [4.458, 8.799, 16.78], [7.762, 1.882, 23.925], [0.764, 0.511, 22.457], [3.045, 6.329, 18.072], [7.764, 5.758, 22.454], [9.515, 7.167, 21.972], [6.012, 8.424, 23.553], [2.513, 9.895, 22.166], [6.411, 8.615, 14.957], [8.775, 5.959, 19.369], [7.427, 10.133, 16.762], [9.547, 0.728, 18.512], [6.231, 5.631, 19.172], [9.708, 5.675, 15.317], [4.815, 0.828, 16.903], [7.762, 2.755, 15.223], [3.811, 3.619, 15.18], [2.386, 8.006, 14.485], [7.465, 2.862, 16.995], [10.283, 10.457, 14.893], [4.104, 0.769, 20.323], [9.996, 0.337, 12.891], [1.248, 6.788, 13.356], [2.338, 3.388, 13.926], [6.011, 0.076, 18.968], [9.688, 7.45, 19.92], [1.634, 0.008, 14.256], [0.741, 10.093, 18.556], [6.38, 4.113, 14.767], [5.502, 4.427, 17.171], [0.81, 8.703, 20.075], [2.327, 0.821, 18.363], [4.463, 3.198, 19.903], [5.746, 10.386, 15.547]]}, "structure_after_r2SCAN": {"cell_angstrom": [10.5, 10.5, 29.0], "elements": "Si O Si O O O O O O Si O O O O Si Si O Si O Si O O O O Si O Si Si O O Si O O Si Si Si O O O Si O Si O O O Si Si Si Si O O O O O O O O O O O Si Si O O Si O O Si O O O O Hf O O O O O O O O O O O Hf Hf Hf O Hf O O O O O Hf Hf O O Hf O Hf O O O Hf O O O O Hf Hf O O Hf O O O O Hf Hf O O Hf Hf O O Hf O O Hf O O O Hf Hf O O O Hf O Hf O Hf O O O O O O Ga O Ta O O O Ta O O Ga Ta O Ta O Ta O O O O O Ta", "tags": "11101010110010101110000110000110000010011010110111100110111000100001110011112122211211121222111221212222121122212221211121121112211112211221222211111111111111111111111111", "positions_angstrom": [[4.232, 9.796, 11.244], [0.413, 1.404, 10.479], [5.148, 4.63, 15.471], [9.895, 1.526, 5.945], [6.24, 2.647, 11.875], [2.95, 8.216, 5.222], [4.548, 6.161, 15.384], [3.954, 6.67, 8.647], [8.907, 2.488, 11.915], [10.351, 1.759, 12.119], [7.539, 0.433, 5.176], [5.524, 9.154, 5.147], [1.453, 7.218, 11.585], [8.316, 4.594, 7.588], [6.85, 8.744, 10.522], [4.426, 3.384, 8.47], [3.678, 2.872, 12.615], [7.234, 4.47, 8.755], [3.064, 9.406, 12.259], [0.412, 2.685, 6.488], [1.203, 8.597, 7.134], [1.874, 0.763, 8.112], [1.94, 2.366, 6.071], [7.345, 5.852, 9.549], [8.184, 6.12, 10.917], [10.326, 4.081, 5.923], [7.068, 9.426, 5.618], [8.041, 10.284, 8.217], [0.317, 2.795, 8.116], [6.023, 8.061, 9.31], [2.934, 9.621, 13.849], [9.375, 7.399, 7.168], [2.1, 6.208, 6.717], [9.219, 7.242, 5.55], [4.06, 9.236, 5.877], [2.875, 1.327, 6.922], [0.959, 2.718, 12.742], [3.12, 4.274, 8.142], [8.546, 5.795, 5.225], [7.627, 3.324, 11.403], [5.752, 9.288, 11.571], [1.636, 7.568, 5.944], [7.803, 7.666, 11.261], [5.764, 4.244, 8.117], [7.638, 3.277, 9.769], [4.68, 2.402, 11.478], [8.265, 1.59, 6.053], [4.501, 8.165, 8.831], [0.594, 6.827, 10.316], [4.413, 3.156, 10.052], [7.688, 9.968, 9.761], [0.289, 7.352, 5.018], [3.415, 0.221, 5.878], [9.769, 5.964, 10.676], [3.712, 9.095, 9.875], [9.588, 9.929, 7.882], [7.73, 4.886, 11.881], [4.363, 0.876, 11.056], [10.144, 6.697, 13.898], [7.849, 1.303, 7.632], [10.303, 8.498, 7.931], [2.657, 5.803, 8.191], [1.458, 5.944, 9.25], [7.112, 9.356, 7.25], [8.732, 4.411, 6.044], [4.313, 8.902, 7.428], [8.168, 8.371, 5.016], [0.826, 1.577, 9.007], [2.446, 8.842, 17.988], [0.059, 8.134, 9.467], [4.19, 2.051, 7.568], [7.878, 3.098, 5.552], [3.383, 7.467, 16.254], [7.747, 3.334, 19.546], [0.77, 10.413, 16.615], [8.43, 6.147, 16.443], [0.986, 4.48, 23.874], [9.708, 3.733, 17.938], [4.488, 4.48, 23.874], [0.988, 9.729, 23.875], [9.74, 2.071, 21.865], [0.979, 3.324, 19.608], [4.398, 10.066, 14.293], [7.988, 9.728, 23.874], [4.279, 10.203, 18.189], [4.499, 4.917, 18.656], [6.277, 7.6, 19.692], [4.489, 9.728, 23.874], [2.712, 7.528, 19.682], [6.239, 10.046, 22.055], [6.236, 2.073, 21.865], [9.739, 10.045, 22.054], [9.186, 4.03, 14.736], [4.543, 8.618, 19.584], [7.87, 4.748, 17.927], [2.737, 8.578, 23.445], [4.485, 7.288, 23.812], [1.366, 2.996, 15.566], [9.739, 3.329, 23.447], [2.94, 3.693, 18.121], [4.488, 5.913, 22.344], [7.99, 4.479, 23.875], [7.99, 7.287, 23.815], [4.49, 2.039, 23.821], [8.095, 10.017, 18.618], [2.738, 4.798, 22.056], [9.309, 1.466, 15.227], [2.12, 5.195, 13.671], [9.739, 4.793, 22.052], [6.238, 3.328, 23.448], [9.739, 8.578, 23.446], [8.066, 0.917, 20.283], [0.988, 7.287, 23.819], [4.49, 0.666, 22.349], [2.732, 7.324, 21.861], [4.282, 6.17, 20.279], [0.989, 2.038, 23.82], [9.576, 9.013, 15.072], [8.042, 8.183, 16.079], [2.741, 2.311, 19.735], [2.74, 2.076, 21.866], [7.098, 8.156, 17.976], [9.675, 2.417, 19.653], [2.738, 3.33, 23.449], [1.014, 0.883, 20.196], [6.752, 1.252, 14.448], [1.104, 3.953, 17.29], [6.24, 4.796, 22.056], [6.239, 7.322, 21.863], [6.236, 1.956, 19.837], [8.128, 8.542, 20.226], [0.992, 6.353, 20.172], [9.809, 8.699, 18.204], [7.99, 0.663, 22.347], [0.988, 5.915, 22.345], [0.863, 5.683, 16.455], [4.676, 8.814, 16.68], [7.988, 2.037, 23.817], [0.99, 0.666, 22.348], [3.226, 6.406, 17.98], [7.99, 5.913, 22.345], [9.742, 7.321, 21.863], [6.238, 8.578, 23.444], [2.739, 10.05, 22.057], [6.661, 8.596, 14.845], [8.966, 6.058, 19.278], [7.606, 10.168, 16.638], [9.742, 0.815, 18.422], [6.436, 5.719, 19.105], [9.873, 5.623, 15.292], [5.008, 0.841, 16.716], [7.834, 2.811, 15.101], [3.893, 3.662, 15.17], [2.44, 8.117, 14.45], [7.531, 2.949, 16.868], [10.466, 10.6, 14.863], [4.335, 0.877, 20.21], [10.156, 0.374, 12.864], [1.322, 6.839, 13.345], [2.371, 3.431, 13.987], [6.224, 0.207, 18.826], [9.881, 7.549, 19.809], [1.857, 0.215, 14.25], [0.961, 10.201, 18.484], [6.427, 4.132, 14.625], [5.67, 4.608, 17.05], [1.015, 8.817, 19.984], [2.575, 0.89, 18.272], [4.706, 3.318, 19.844], [5.952, 10.365, 15.395]]}, "run_times": ["melt and quench of 2 cells with the learned potential PET-MAD, 64 runs (170 atoms): 2,412 to 5,219 s each on 4 vCPUs (AMD EPYC, Intel Xeon).", "r²SCAN relaxation, 128 runs (170 atoms): 120 to 754 s each on 16 vCPUs (AMD EPYC, Intel Xeon).", "HSE06 single point, 4 runs (170 atoms): 473 to 785 s each on 16 vCPUs (AMD EPYC, Intel Xeon)."]}